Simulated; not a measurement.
{"formula": "RbK2SbCl6", "space_group": "R3", "property": "Bader charges", "method": {"name": "r²SCAN+rVV10, with Bader's analysis of the density", "program": "our DFT code", "known_error": "In our tests on over 100 crystals, our DFT code's and VASP's mean charges of an element differed by 0.01 e in the median, and by about 0.3 e at most, in perchlorates, where our DFT code's match a calculation with all the electrons."}, "notes": ["A Bader charge is not an oxidation state: in a salt it's usually smaller, and in an alloy it also counts how the atoms share the space.", "Our own script averages the atoms' charges, and gives any maximum of the density on a bond between two like atoms of a non-metal or metalloid to those atoms.", "The values leave out spin–orbit coupling.", "The remaining notes are on the crystal's structure and ground state.", "The gap of a halide in r²SCAN+rVV10 is typically 25 to 35% too narrow, by our tests.", "With spin–orbit coupling a gap in r²SCAN+rVV10 is usually too narrow, so it needn't be nearer the real one than the gap without."], "values": {"mean_charges_e": {"Rb": 0.87, "K": 0.87, "Sb": 1.72, "Cl": -0.72}, "mean_basin_volumes_Å3": {"Rb": 27.9, "K": 21.6, "Sb": 19.1, "Cl": 36.7}}, "structure": {"cell": {"a": 7.746, "c": 19.252}, "sites": [["Rb", "3a", 0, 0, 0], ["K", "3a", 0, 0, 0.211], ["K", "3a", 0, 0, 0.7259], ["Sb", "3a", 0, 0, 0.5128], ["Cl", "9b", 0.0037, 0.7384, 0.5975], ["Cl", "9b", 0.0492, 0.3432, 0.109]], "relaxed_in": "r²SCAN+rVV10", "starting_structure": "a calculated one from the Alexandria database"}, "ground_state": {"method": "r²SCAN+rVV10", "program": "our DFT code", "energy_above_hull_meV_per_atom": 46, "magnetic_order": "none"}, "notes_on_the_results": {"notes": ["The basins leave out 7% of the cell, where the density is under 0.001 electrons per bohr³."]}, "run_times": {"this_property": ["Our DFT code, r²SCAN+rVV10 single point with Bader charges (10 atoms, 5×5×5 k-mesh): 35 s on 4 vCPUs (Intel Xeon)."]}}